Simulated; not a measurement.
{"formula": "Au2ZrSn", "space_group": "I4/mmm", "property": "optical response and colour of a metal", "method": {"name": "r²SCAN", "program": "dft", "known_error": "In our tests on 21 metals, its reflectance near 633 nm missed the measured one by 4 percentage points in the median, but by 19 to 28 in copper, TiN and AuAl₂, and in an earlier test by 38 in VN."}, "notes": ["The spectrum is that of independent particles, without local fields or spin–orbit coupling. The free electrons' damping isn't calculated, but taken as 0.1 eV. The transitions between bands are smeared by 0.1 eV, and their lifetimes, which would smooth peaks and dips, are left out.", "A reflectance is a flat surface's at normal incidence, and the colour is that of its mirror reflection in daylight. They and ε are means over polarisations. The film is free-standing and has that mean ε, and the sunlight is AM1.5G. The sphere is far smaller than the wavelength, and a value for a range is a mean over photon energy.", "r²SCAN puts the filled d bands of Au too high, so any transitions from them begin too low, in a true metal by some tenths of an eV.", "The lowest plasmon is taken as the first energy at which ε₁ rises through zero with an ε₂ under 2, or under 5 if that zero is sharp. The strongest peak of energy loss can lie far higher. Over 8 eV ε₁ often grazes zero, so the plasmon can be many eV wide, and another zero could have counted. Its energy hasn't been tested against measurement."], "structure": {"cell": {"a": 4.296, "c": 8.577}, "sites": [["Au", "4d", 0, 0.5, 0.25], ["Zr", "2a", 0, 0, 0], ["Sn", "2b", 0, 0, 0.5]], "relaxed_in": "r²SCAN", "starting_structure": "a calculated one from the Alexandria database"}, "values": {"unscreened_plasma_energy_of_free_electrons_eV": 5.71, "least_unscreened_plasma_energy_over_polarisations_eV": 5.33, "polarisation_of_plasmon_and_onset": "along c", "lowest_plasmon_eV": 12.48, "interband_onset_eV": null, "reflectance_percent": {"450 nm": 58, "550 nm": 62, "633 nm": 60, "650 nm": 59}, "permittivity_at_633_nm": {"ε1": 0.67, "ε2": 28}, "interband_ε2": {"0.5 eV": 26, "0.75 eV": 27, "1 eV": 27, "1.25 eV": 28, "1.5 eV": 24, "2 eV": 28, "3 eV": 14, "5 eV": 9.2}, "colour_CIELAB": {"L*": 83, "a*": -2, "b*": 3, "C*": 3}, "sunlight_absorbed_by_an_opaque_piece_percent": 39, "daylight_through_a_10_nm_film_percent": 17, "width_of_hyperbolic_range_eV": 0.0, "absorption_of_a_small_sphere_in_water_um2_per_um3": {"400 to 700 nm": 13, "700 to 1350 nm": 5.1}, "mean_interband_ε2_from_800_to_2500_nm": 26}, "ground_state": {"method": "r²SCAN", "program": "dft", "energy_above_hull_meV_per_atom": 97, "magnetic_order": "none"}, "notes_on_the_results": {"notes": ["The free electrons' plasma energy is 5.71 eV (5.3 across c and 6.4 along c). The plasmon is given for light polarised along c, where the crystal conducts best. That polarisation's ε₁ first rises through zero at 4.48 eV, but with an ε₂ of 6.1 that is too damped to count as a plasmon. The lowest zero that is sharp, or has little loss, is the plasmon at 12.48 eV.", "Up to 8 eV, the mean ε₂ of the transitions between bands has a local peak of 28 at 2.0 eV. For light polarised along c, the ε₂ of the transitions between bands is already over 1 at 0.3 eV, the lowest energy that is looked at, so no onset is given. A clear window, in which it stays under 1 just above the plasmon, is looked for only where the plasmon lies under 5 eV.", "At 633 nm, by axis, ε is 8.1 + 28i across c and −14 + 29i along c. Depending on the polarisation, it reflects 55% across c and 69% along c, a contrast of 14 points.", "The absorption of a small sphere of it in water has no strong, clear peak between 0.5 and 5 eV, but rises to 51 μm² per μm³ by 5 eV. The sphere's plasmon needs ε₁ near −3.5 and a small ε₂.", "From 1.25 eV to 2.23 eV, ε₁ is negative for one polarisation and positive for another, and that is the widest of several such stretches. But to count as hyperbolic it has to be larger in size than ε₂ in both, and no such range is 0.05 eV wide. Within that stretch it comes nearest at 1.87 eV, where ε is 9.7 + 26i across c and −12 + 32i along c."]}, "run_times": {"this_property": ["r²SCAN single point with independent-particle optics (4 atoms, 800 k-points, 400-point k-mesh for the optics, 63 bands, k·p interpolation between the k-points): 31 s on 4 vCPUs (Intel Xeon)."]}}